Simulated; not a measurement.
{"material": "amorphous SiO₂/largely crystalline HfO₂ with an oxide layer of 75% Sc and 25% Ti", "family": "dipole layers between amorphous silica and largely crystalline hafnia", "design": {"dopant": "Ti", "codopant": "Sc", "share": 75}, "added_cations_1e14_per_cm2": {"Sc": 5.44, "Ti": 1.81}, "method": "Learned potentials made this structure. NEP89 quenched the two films, and PET-MAD relaxed them, and then, with every mass set to 25 u, melted the middle of the stack at 5000 K, held it at 3200 K for 4.5 ps, cooled it to 1400 K in 9 ps and then to 100 K, and relaxed it. r²SCAN at 500 eV (PAW, Γ point, dipole correction) then relaxed it for up to 12 steps, towards 0.12 eV/Å. Atoms tagged 0 stayed where the potentials put them, and those tagged 2 moved as one body. The undoped stacks' and crystalline oxides' values were calculated beforehand in the DFT code, with the same PAW files. A threshold shift is the vacuum step of a blank, which is the same stack with a layer of HfO₂, less this stack's.", "check_against_measurements": "This method missed its check: for six elements, differences between mean shifts were 0.32 V off, where 0.25 was allowed and predicting no change gives 0.44. That supports a large change's direction, and not its size. The other quantities are unchecked. Measured with Sc alone, in other stacks: −0.05 V for a whole film of its oxide, with fixed charge taken out (Adachi et al., ECS Transactions 11(4), 157, 2007). Measured with Ti alone, in other stacks: about +0.25 V for 1 nm of its oxide (Maeng et al., Applied Physics Letters 96, 082905, 2010).", "limits": "There is no silicon channel, gate metal or fixed charge, and the layer was put at the interface by hand. The potentials have no explicit long-range electrostatics. PET-MAD's energies favour large dipoles more than r²SCAN's do, so it probably exaggerates differences between layers. The slab's free faces can set its gap. The melt's height is fixed by an assumed volume for each oxide, which the added thickness mostly repeats.", "note": "This is one small glass. Its step scatters from glass to glass by 0.6 to 1.2 V, depending on the layer, so only the mean of many is a prediction. A state's shares are as the DFT code divides it among the atoms, and another division would give other shares.", "zero_of_the_shifts": "The blank only adds HfO₂ to HfO₂, which should shift nothing, yet its vacuum step lies 0.26 ± 0.05 V from that of the stack with no layer, for an unknown cause. So the zero of these shifts is unsure by about that much, and those from the blank were mostly more negative than the measured ones. This layer's mean shift is negative from the blank and positive from the stack with no layer, so the calculation doesn't show which way it moves a threshold.", "threshold_shift_of_all_cells_V": {"mean": -0.134, "standard_error": 0.06, "cells": 128, "mean_from_the_stack_with_no_layer": 0.131}, "r2SCAN": {"vacuum_step_hafnia_less_silica_eV": -1.656, "slab_gap_eV": 3.13, "highest_filled_state_shares": {"O": 0.93, "Si": 0.03, "Hf": 0.01, "Ti": 0.01, "Sc": 0.01}, "lowest_empty_state_shares": {"O": 0.2, "Si": 0.01, "Hf": 0.02, "Ti": 0.75, "Sc": 0.02}, "threshold_shift_V": 0.072, "largest_force_left_eV_per_angstrom": 0.083, "dopants": {"Sc": {"effective_coordination_number": 4.84, "oxygen_bond_angstrom": 2.052, "share_of_its_oxygens_on_Si": 0.33, "share_of_its_oxygens_on_Hf": 0.79}, "Ti": {"effective_coordination_number": 3.89, "oxygen_bond_angstrom": 1.834, "share_of_its_oxygens_on_Si": 0.38, "share_of_its_oxygens_on_Hf": 0.62}}, "Si_O_Si_bridges": 40, "oxygens_on_one_Si": 16, "O_O_bonds": 0}, "structure_from_the_learned_potentials": {"cell_angstrom": [10.5, 10.5, 29.0], "elements": "O O Si O O O O Si O O O Si O O O Si O Si Si O O O O O O O Si O Si Si O O O Si O O Si O Si O Si O O O O Si O O Si O Si O O O O Si O O Si O O Si Si O O Si Si O Si Si O O O Hf O Hf O Hf Hf Hf Hf Hf O O O O O Hf O O O O O O O Hf O Hf O Hf O Hf O O Hf O Hf O Hf O O O Hf O O O O Hf O O O O O Hf O Hf Hf O O O Hf O Hf O O O O Hf O Hf O O O O O O O O Ti O Sc O O O O O O Sc Sc Sc Sc Sc Ti O O", "tags": "011101100111100111110100110110010101000001100110000011000111101100001101111222121222221211121211222122211122121111222122121211211211111122222121111111111111111111111", "positions_angstrom": [[8.967, 6.445, 8.346], [1.589, 9.217, 12.407], [2.568, 2.73, 11.59], [5.148, 6.745, 9.897], [9.405, 0.626, 8.232], [9.158, 5.77, 12.806], [9.078, 4.819, 10.405], [9.169, 3.607, 6.477], [5.308, 5.463, 5.518], [8.535, 1.407, 14.45], [8.092, 6.924, 15.579], [8.258, 4.892, 11.808], [0.91, 4.746, 14.934], [7.286, 8.563, 8.109], [1.901, 3.538, 7.759], [1.802, 10.29, 11.183], [8.464, 0.284, 10.61], [2.029, 4.344, 9.149], [9.623, 10.349, 9.625], [2.857, 9.741, 10.045], [4.008, 9.13, 7.598], [3.586, 4.782, 9.327], [6.119, 5.39, 7.95], [0.86, 5.498, 9.019], [7.198, 10.152, 13.046], [0.215, 7.706, 14.288], [3.455, 10.267, 8.594], [2.153, 2.239, 15.09], [5.696, 9.779, 12.513], [6.698, 5.622, 6.399], [3.082, 10.198, 5.436], [0.514, 0.2, 10.331], [2.336, 0.606, 7.77], [0.594, 9.159, 13.735], [7.866, 4.524, 6.052], [2.195, 1.196, 11.918], [9.377, 0.523, 6.605], [7.292, 7.122, 6.043], [1.704, 3.716, 6.156], [3.676, 7.601, 5.303], [1.979, 0.696, 6.175], [5.567, 0.562, 11.502], [3.284, 4.679, 15.252], [3.804, 6.419, 7.483], [4.608, 0.813, 9.116], [5.597, 1.329, 16.361], [6.497, 2.439, 10.11], [8.884, 2.026, 6.152], [8.414, 7.812, 9.02], [9.402, 3.874, 8.062], [4.685, 5.792, 8.674], [0.396, 0.261, 6.027], [1.65, 3.427, 10.441], [4.393, 2.32, 16.738], [2.661, 4.949, 5.593], [9.754, 5.168, 8.967], [0.123, 4.007, 5.794], [5.79, 8.287, 11.877], [8.445, 10.327, 14.043], [6.767, 5.617, 11.715], [2.485, 3.666, 12.935], [7.172, 8.71, 6.475], [2.129, 3.731, 14.526], [4.047, 2.681, 10.982], [8.358, 9.813, 6.106], [4.127, 9.036, 5.982], [3.829, 6.07, 5.9], [2.122, 2.226, 5.599], [6.299, 7.017, 11.008], [5.122, 1.68, 10.348], [5.762, 9.239, 5.809], [9.682, 8.762, 9.273], [0.493, 9.653, 20.065], [4.009, 8.49, 17.511], [9.747, 9.91, 13.206], [3.877, 9.458, 22.162], [0.376, 5.576, 23.642], [2.124, 1.621, 23.266], [9.174, 8.066, 16.821], [7.373, 4.214, 22.172], [7.154, 3.037, 14.499], [2.126, 6.873, 23.27], [9.115, 5.624, 21.691], [7.377, 8.021, 23.697], [9.113, 0.373, 21.679], [0.375, 8.019, 23.693], [7.356, 10.011, 19.995], [0.375, 4.21, 22.168], [6.13, 4.919, 15.251], [3.909, 9.553, 19.78], [8.784, 1.87, 18.529], [5.628, 8.343, 21.882], [4.398, 6.354, 13.256], [2.124, 5.623, 21.687], [2.764, 6.973, 18.174], [0.264, 2.995, 18.37], [7.373, 2.768, 23.695], [7.375, 9.46, 22.163], [9.122, 3.097, 21.879], [9.181, 5.777, 19.498], [9.124, 8.343, 21.879], [0.374, 9.458, 22.164], [7.37, 0.326, 23.637], [0.422, 1.603, 19.782], [1.952, 6.075, 16.395], [5.907, 2.273, 19.088], [9.121, 1.623, 23.265], [5.623, 3.097, 21.881], [1.89, 5.8, 19.592], [5.626, 5.625, 21.689], [8.42, 9.626, 15.508], [0.097, 1.657, 16.673], [9.586, 5.803, 14.691], [0.382, 4.355, 20.042], [3.876, 0.324, 23.636], [2.127, 3.094, 21.876], [0.375, 2.767, 23.688], [9.318, 0.223, 19.617], [5.622, 0.374, 21.677], [3.876, 8.018, 23.693], [7.385, 4.72, 20.028], [2.125, 8.344, 21.878], [5.406, 7.377, 18.485], [5.627, 6.872, 23.275], [5.844, 1.258, 14.803], [3.989, 3.063, 18.517], [5.623, 1.619, 23.266], [5.557, 3.404, 13.265], [3.81, 4.654, 19.94], [0.367, 0.326, 23.635], [5.538, 0.358, 19.548], [5.305, 7.887, 15.99], [2.135, 0.408, 19.454], [3.76, 1.591, 19.872], [5.454, 0.012, 17.414], [9.223, 4.388, 18.061], [7.372, 5.577, 23.653], [9.124, 6.874, 23.275], [3.872, 2.766, 23.695], [3.875, 4.21, 22.17], [2.122, 0.371, 21.683], [2.479, 10.091, 17.513], [3.875, 5.576, 23.644], [0.088, 6.671, 16.644], [4.502, 9.704, 13.546], [1.193, 10.114, 14.972], [5.729, 4.698, 17.924], [8.069, 3.385, 12.458], [1.694, 0.868, 16.204], [8.163, 7.035, 18.221], [7.359, 3.423, 18.317], [0.292, 6.911, 19.588], [1.82, 4.595, 17.891], [9.328, 9.834, 17.812], [7.053, 2.195, 16.64], [7.708, 7.523, 10.413], [2.15, 2.076, 18.049], [8.745, 0.939, 16.583], [4.167, 7.969, 14.313], [7.52, 1.621, 11.526], [6.438, 6.404, 16.715], [5.573, 5.769, 19.604], [4.815, 4.81, 14.028], [8.66, 4.151, 15.164], [2.828, 7.769, 15.805]]}, "structure_after_r2SCAN": {"cell_angstrom": [10.5, 10.5, 29.0], "elements": "O O Si O O O O Si O O O Si O O O Si O Si Si O O O O O O O Si O Si Si O O O Si O O Si O Si O Si O O O O Si O O Si O Si O O O O Si O O Si O O Si Si O O Si Si O Si Si O O O Hf O Hf O Hf Hf Hf Hf Hf O O O O O Hf O O O O O O O Hf O Hf O Hf O Hf O O Hf O Hf O Hf O O O Hf O O O O Hf O O O O O Hf O Hf Hf O O O Hf O Hf O O O O Hf O Hf O O O O O O O O Ti O Sc O O O O O O Sc Sc Sc Sc Sc Ti O O", "tags": "011101100111100111110100110110010101000001100110000011000111101100001101111222121222221211121211222122211122121111222122121211211211111122222121111111111111111111111", "positions_angstrom": [[8.967, 6.445, 8.346], [1.745, 9.162, 12.375], [2.624, 2.693, 11.552], [5.163, 6.72, 9.925], [9.405, 0.626, 8.232], [9.229, 5.776, 12.826], [9.12, 4.818, 10.413], [9.169, 3.607, 6.477], [5.308, 5.463, 5.518], [8.766, 1.34, 14.349], [8.336, 6.897, 15.562], [8.337, 4.901, 11.824], [1.086, 4.653, 14.958], [7.286, 8.563, 8.109], [1.901, 3.538, 7.759], [1.868, 10.248, 11.16], [8.546, 0.279, 10.634], [2.03, 4.344, 9.145], [9.672, 10.337, 9.613], [2.91, 9.685, 10.028], [4.008, 9.13, 7.598], [3.587, 4.783, 9.324], [6.119, 5.39, 7.95], [0.86, 5.498, 9.019], [7.332, 10.064, 13.028], [0.495, 7.568, 14.212], [3.455, 10.267, 8.594], [2.431, 2.169, 15.026], [5.803, 9.782, 12.536], [6.698, 5.622, 6.399], [3.082, 10.198, 5.436], [0.58, 0.143, 10.302], [2.336, 0.606, 7.77], [0.769, 9.059, 13.702], [7.866, 4.524, 6.052], [2.254, 1.16, 11.879], [9.377, 0.523, 6.605], [7.292, 7.122, 6.043], [1.704, 3.716, 6.156], [3.676, 7.601, 5.303], [1.979, 0.696, 6.175], [5.672, 0.52, 11.476], [3.48, 4.622, 15.193], [3.804, 6.419, 7.483], [4.608, 0.813, 9.116], [5.902, 1.274, 16.327], [6.553, 2.407, 10.082], [8.884, 2.026, 6.152], [8.414, 7.812, 9.02], [9.402, 3.874, 8.062], [4.685, 5.792, 8.674], [0.396, 0.261, 6.027], [1.691, 3.391, 10.418], [4.737, 2.314, 16.688], [2.661, 4.949, 5.593], [9.754, 5.168, 8.967], [0.123, 4.007, 5.794], [5.814, 8.228, 11.981], [8.602, 10.25, 13.998], [6.834, 5.595, 11.734], [2.549, 3.627, 12.892], [7.172, 8.71, 6.475], [2.312, 3.676, 14.497], [4.119, 2.658, 10.982], [8.358, 9.813, 6.106], [4.127, 9.036, 5.982], [3.829, 6.07, 5.9], [2.122, 2.226, 5.599], [6.318, 6.987, 11.034], [5.18, 1.649, 10.339], [5.762, 9.239, 5.809], [9.689, 8.752, 9.262], [0.828, 9.686, 20.0], [4.28, 8.464, 17.343], [9.883, 9.738, 13.178], [4.212, 9.517, 22.099], [0.71, 5.636, 23.579], [2.459, 1.68, 23.202], [9.394, 8.042, 16.832], [7.707, 4.273, 22.109], [7.368, 2.983, 14.464], [2.46, 6.932, 23.207], [9.45, 5.683, 21.627], [7.712, 8.081, 23.634], [9.447, 0.432, 21.616], [0.709, 8.078, 23.63], [7.688, 10.03, 19.942], [0.709, 4.27, 22.104], [6.33, 4.891, 15.142], [4.219, 9.594, 19.785], [9.112, 1.87, 18.451], [5.962, 8.402, 21.818], [4.495, 6.219, 13.138], [2.458, 5.682, 21.624], [3.038, 6.972, 18.053], [0.61, 3.003, 18.301], [7.707, 2.828, 23.631], [7.709, 9.519, 22.099], [9.456, 3.156, 21.815], [9.506, 5.768, 19.44], [9.458, 8.402, 21.815], [0.708, 9.518, 22.1], [7.704, 0.386, 23.573], [0.753, 1.627, 19.721], [2.176, 6.072, 16.313], [6.249, 2.263, 19.022], [9.455, 1.682, 23.201], [5.958, 3.156, 21.818], [2.21, 5.822, 19.514], [5.961, 5.685, 21.625], [8.613, 9.594, 15.493], [0.409, 1.652, 16.617], [9.788, 5.752, 14.677], [0.721, 4.378, 19.985], [4.211, 0.383, 23.572], [2.461, 3.153, 21.812], [0.71, 2.826, 23.624], [9.647, 0.245, 19.548], [5.956, 0.433, 21.614], [4.21, 8.077, 23.629], [7.714, 4.705, 19.965], [2.46, 8.403, 21.815], [5.66, 7.357, 18.344], [5.961, 6.932, 23.212], [6.137, 1.177, 14.769], [4.334, 3.072, 18.454], [5.957, 1.679, 23.202], [5.725, 3.27, 13.244], [4.151, 4.694, 19.865], [0.701, 0.385, 23.572], [5.857, 0.36, 19.496], [5.544, 7.844, 15.823], [2.472, 0.43, 19.394], [4.098, 1.616, 19.804], [5.75, -0.033, 17.37], [9.56, 4.389, 18.0], [7.706, 5.636, 23.589], [9.458, 6.933, 23.211], [4.206, 2.825, 23.631], [4.21, 4.269, 22.106], [2.456, 0.43, 21.619], [2.809, 10.084, 17.432], [4.209, 5.635, 23.581], [0.323, 6.684, 16.609], [4.609, 9.738, 13.575], [1.331, 10.039, 14.943], [6.057, 4.683, 17.854], [8.196, 3.38, 12.447], [1.955, 0.802, 16.125], [8.405, 7.016, 18.23], [7.702, 3.41, 18.239], [0.607, 6.921, 19.485], [2.098, 4.608, 17.822], [9.653, 9.833, 17.754], [7.357, 2.141, 16.587], [7.7, 7.539, 10.417], [2.483, 2.077, 17.982], [9.064, 0.914, 16.502], [4.378, 7.886, 14.141], [7.594, 1.635, 11.501], [6.653, 6.364, 16.591], [5.924, 5.792, 19.522], [4.995, 4.718, 13.948], [8.852, 4.103, 15.168], [3.077, 7.734, 15.676]]}, "run_times": ["melt and quench of 2 cells with the learned potential PET-MAD, 64 runs (165 atoms): 2,443 to 5,454 s each on 4 vCPUs (AMD EPYC, Intel Xeon).", "r²SCAN relaxation, 128 runs (165 atoms): 82 to 1,142 s each on 16 vCPUs (AMD EPYC, Intel Xeon).", "HSE06 single point, 4 runs (165 atoms): 401 to 666 s each on 16 vCPUs (AMD EPYC)."]}